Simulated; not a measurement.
{"formula": "LiGdCr2O8", "space_group": "I-4m2", "property": "magnetic ground state among collinear orders", "method": {"name": "r²SCAN", "program": "dft", "known_error": "On compounds whose moments are Gd's in our tests, it told rightly whether a magnet has a net moment or is an antiferromagnet in 74 of 88, and gave a net moment to 14 of the 68 antiferromagnets. Its competing phases and elements may have used any of our builds. Put on one zero, their energies agreed within 0.13 meV per atom in nine of ten, but about one magnetic run in fifty ended in another state."}, "notes": ["The moments are spins alone, and a site's is that within a sphere whose radius is about 0.4 of its atom's shortest bond.", "The gap in r²SCAN is typically 20 to 30% too narrow, by our tests."], "caution": "Some of these results are doubtful; see the notes after them.", "structure": {"cell": {"a": 7.102, "c": 6.196}, "sites": [["Li", "2a", 0, 0, 0], ["Gd", "2c", 0, 0.5, 0.25], ["Cr", "2b", 0, 0, 0.5], ["Cr", "2d", 0, 0.5, 0.75], ["O", "8i", 0.1844, 0, 0.6577], ["O", "8i", 0.3182, 0, 0.0859]], "relaxed_in": "r²SCAN", "starting_structure": "a calculated one, made by putting other elements into a structure from the Materials Project or the Crystallography Open Database and relaxing it with the learned potential PET-OMat"}, "values": {"magnetic_order": "ferromagnetic", "kind_of_order_is_decided_in_this_method": false, "net_moment_μB_per_formula_unit": 7.0, "magnetisation_T": 0.52, "site_moments_μB": {"Gd": 6.87}, "list_of_orders": [{"order": "spins opposed in half of the Gd–Gd pairs at 5.90 Å, all at 6.20 Å and all at 7.10 Å", "energy_meV_per_magnetic_atom": -0.1}, {"order": "spins opposed in half of the Gd–Gd pairs at 5.90 Å, none at 6.20 Å and all at 7.10 Å", "energy_meV_per_magnetic_atom": 0.0}, {"order": "spins opposed in half of the Gd–Gd pairs at 5.90 Å, all at 6.20 Å and half at 7.10 Å", "energy_meV_per_magnetic_atom": 0.0}, {"order": "parallel spins", "energy_meV_per_magnetic_atom": 0}, {"order": "spins opposed in all of the Gd–Gd pairs at 5.90 Å, none at 6.20 Å and none at 7.10 Å", "energy_meV_per_magnetic_atom": 0.1}]}, "ground_state": {"method": "r²SCAN", "program": "dft", "energy_above_hull_meV_per_atom": 3}, "notes_on_the_results": {"notes": ["By their coarse meshes of k-points, the list's energies can be several meV off.", "The lowest orders that were compared lie within 1 meV per magnetic atom of each other, so in this method the crystal would order only below about 10 K, if at all, unless other pairs of spins couple more strongly.", "The magnetic order is undecided, since the lowest states are too close to rank with confidence. One of them has opposed spins and no net moment, and the values are for another.", "No state is clearly lower than this one, of those found from five collinear starts. The list's distances and energies, per Gd, are from rougher runs with fewer k-points, on the structure relaxed from parallel spins. With the full k-points, and relaxed only where that promised a gain, the best other state lies 0.1 meV per Gd lower. That is so slight that parallel spins are shown by convention."]}}